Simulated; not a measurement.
{"property": "capture of carriers at a defect's level", "host": "4H-SiC", "formula": "SiC", "space_group": "P6_3mc", "defect": "an interstitial Ta", "symbol": "Ta_i", "level": "(+2/+1)", "series": ["Capture at the levels of Ta_i in 4H-SiC", "Capture at the (+2/+1) level of Ta_i in 4H-SiC, alone and with a neighbouring defect", "Capture at the (+2/+1) level of interstitials in 4H-SiC", "Capture at the (+2/+1) level of interstitial Ta, in several hosts"], "method": "Every value is calculated by DFT, and not measured, in our plane-wave PAW DFT code. Each is under its method's name: the screened hybrid HSE06; DD-r²SCAN, which is r²SCAN with a share of 1/ε∞ = 0.151 of unscreened exact exchange; the middle-range hybrid HISS; or plain r²SCAN, whose gap is too narrow. The cell has 160 sites, on r²SCAN's lattice, with a shifted 2×2×2 k-mesh and smooth cutoffs centred on 390 eV (HSE06, DD-r²SCAN, HISS and r²SCAN). Each charge's start came from a search of many sites, shapes and spins in r²SCAN and HSE06. HSE06 relaxed those starts. To find two states that a downhill path joins, one charge's structure is then given the other charge and relaxed. Each method relaxed both states at those spins, and followed each along the line through the minima, with closed shells kept unpolarised. Lower electronic states were searched for at both minima's structures, and not at the other points. The points take a looser SCF tolerance than the default, which moved a test's energy by under 0.2 meV. Where the carrier leaves its orbital on the defect, the difference of the two curves is extended as a straight line. Levels have Kumagai and Oba's correction (Phys. Rev. B 89, 195205), and count from that method's own band edges. The ions beyond the cell are added, as a second vibration that a point charge displaces, to the relaxation energies, Huang–Rhys factors, light, barriers and cross-sections. Cross-sections follow Alkauskas, Yan and Van de Walle (Phys. Rev. B 90, 075202), on each method's anharmonic curves. All take HSE06's electron–phonon coupling with the bands within 26 meV of the edge, uncorrected for the cell's charge, and a point charge's Sommerfeld factor at HSE06's harmonic mean mass. That analysis is by our own code. There is no spin–orbit coupling, dispersion term, vibrational entropy or narrowing of the gap by vibrations.", "lab_check": {"result": "This kind missed most of the marks that were set before it was compared with measurements. Only its levels passed. The figures are HSE06's, mostly for Si, Ge and GaN, and no gate oxide or silicon nitride was checked.", "levels": "Passed in HSE06 and DD-r²SCAN, and missed in the other two. 55 of 57 were found, and missed by 0.13 eV on average (10% of the gap), and by up to 0.67. DD-r²SCAN's missed by 0.13, HISS's by 0.18 and r²SCAN's by 0.28. Differences within a host missed by 0.14 eV, which is 90% of their mean size, though those over 0.2 eV had the right sign in 93% of pairs. The only three in oxides (Ga₂O₃ and ZnO) were all about 0.4 eV too shallow (34 to 71% of their depth). HSE06's gaps of GaN and AlN are 8% too narrow, and the other hybrids' 5 to 16% too wide. Oxides' gaps may be further off.", "relaxation_energies": "Missed. 20 were too large by 0.17 eV on average (53% of the measured mean), as an offset and not a factor, and the other hybrids' were larger still. In GaN about 0.07 eV of that comes from how the measured ones are defined. Changes within a host were good to 28%, and those over 0.1 eV had the right sign in 96% of pairs. Ten phonon energies were 37% too low, largely as they leave out the ions beyond the cell.", "light": "Missed. All 16 energies were too low, by 0.45 eV on average (17%; DD-r²SCAN's missed by 12% and HISS's by 11%) and by up to 1.3 in ZnO, though changes over 0.2 eV within a host all had the right sign. Ten widths in GaN were within 11% on average, but their order was unreliable.", "cross_sections": "Missed badly. 30 of 44 got a value. The 16 that release under three times their relaxation energy were off by a median factor of 10, and by up to 10⁵. The other 14 were off by a median factor of about 6,000, and by up to 10¹⁰ or more, nearly all too low, as were all 7 at attractive centres.", "barriers": "Missed. The cross-sections' own had a value for only 11, which missed by 0.02 eV on average, or as much as their size. Of the 16 classical barriers on the curves, 8 were under 0.1 eV, and the rest were 0.12 to 2.3 eV. So a high barrier or a small cross-section here doesn't show that the real capture is slow."}, "known_error": "A random sample, of 69 levels of 25 defects, was repeated in HSE06 in a cell about twice as large, at one k-point. In gaps over 2 eV the levels moved by 0.3% of the gap on average, the relaxation energies by 1.5% of their mean and the barriers by 5% of theirs. In narrower gaps those were 1.3%, 7% and 27%, the last mostly in a few cases. Cross-sections typically moved under twofold, but at worst by over 10⁵ (in Ge). By the later, fuller set of those repeats, about one in nine distances between the minima, and one in seven Huang–Rhys factors, moved by 10% or more. Searching 26 crossings in all coordinates changed their barriers by about 20% of their mean, and lowered 5 by over 0.1 eV. In a small cell, VASP's HSE06 repeated 172 sums of the two relaxation energies to 0.3% of their mean in the wider gaps, and to 0.5% in the narrower. In one more it ended in another electronic state, and was 55% higher. A barrier that rests on an extended curve is rough. Searching 47 defects again, with three times the random moves, found a state that was over 0.1 eV lower at 5 of their 154 stable charges (3%), all in oxides.", "definitions": "Q is the mass-weighted distance along the straight line from the higher charge's minimum (x = 0) to the lower's (x = 1). A charge's relaxation energy is its energy at the other's structure above its own minimum. Its phonon energy is from the cell's curvature along Q about that minimum, and its Huang–Rhys factor counts the phonons in its relaxation. A barrier on the curves is the least classical energy at which the two states meet, with the carrier at its band's edge. Tunnelling or a crossing off the line can make a real activation energy far lower, and a repulsive centre's field adds to it. Marcus's is (released − λ)²/4λ, for the mean relaxation energy λ, where the two are within twofold. A capture is inverted if it releases more than the final charge's relaxation energy. Light's energies are vertical ones, between the level and that band's edge. They're given where they lie in the gap and both charges keep the carrier on the defect, and don't show that it glows. A width is at half height, for a Gaussian. It takes one vibration along the line for all those in the cell, and so is narrower than they would give wherever soft and stiff ones both take part. A cross-section is for direct capture by many phonons alone, into one final structure, and is the coefficient over √(3kT/m), with the density-of-states mass. It leaves out capture through excited or hydrogen-like states, other vibrations, Auger capture and light, so a real one can be far larger. The carrier is taken to be in its band, though many oxides trap holes by themselves. A host's atom between the sites, with an empty site beside it, has sometimes just swung aside by about 1 Å, with its bonds whole. A small v is a vacancy.", "notes_with_values_in_HSE06_unless_they_name_another_method": ["Some of these results are doubtful; see the notes after them."], "band_gap_eV": {"HSE06": 3.14, "DD-r²SCAN": 3.5, "HISS": 3.68, "r²SCAN": 2.61}, "level_above_valence_band_eV": {"HSE06": 1.68, "DD-r²SCAN": 1.8, "HISS": 2.03, "r²SCAN": 1.26}, "distance_between_the_minima_u½Å": {"HSE06": 1.29, "DD-r²SCAN": 1.33, "HISS": 1.42, "r²SCAN": 1.21}, "longest_move_of_an_atom_Å": {"HSE06": 0.08, "DD-r²SCAN": 0.09, "HISS": 0.09, "r²SCAN": 0.08}, "part_of_each_relaxation_energy_from_ions_beyond_the_cell_eV": 0.09, "states": [{"charge": 2, "net_spin_μB": 1, "structure_in_HSE06": "One Ta lies between the sites, with 6 C at 2.03 to 2.51 Å and 5 Si at 2.26 to 2.51 Å. Of the host's other atoms, these have drawn apart: Si–C from 1.90 to 2.70 Å.", "relaxation_energy_eV": {"HSE06": 0.32, "DD-r²SCAN": 0.33, "HISS": 0.36, "r²SCAN": 0.3}, "phonon_energy_meV": {"HSE06": 34, "DD-r²SCAN": 34, "HISS": 33, "r²SCAN": 35}, "Huang_Rhys_factor": {"HSE06": 7.6, "DD-r²SCAN": 7.9, "HISS": 8.8, "r²SCAN": 6.8}}, {"charge": 1, "net_spin_μB": 0, "structure_in_HSE06": "One Ta lies between the sites, with 6 C at 2.11 to 2.46 Å and 6 Si at 2.25 to 2.66 Å. Of the host's other atoms, these have drawn apart: Si–C from 1.90 to 2.61 Å. Only an atom's twelve nearest neighbours are counted, and others may be as near as the last.", "relaxation_energy_eV": {"HSE06": 0.32, "DD-r²SCAN": 0.34, "HISS": 0.36, "r²SCAN": 0.3}, "phonon_energy_meV": {"HSE06": 35, "DD-r²SCAN": 35, "HISS": 34, "r²SCAN": 36}, "Huang_Rhys_factor": {"HSE06": 7.4, "DD-r²SCAN": 7.8, "HISS": 8.6, "r²SCAN": 6.7}}], "electron_capture": {"reaction": "Ta_i(+2) + e⁻ → Ta_i(+1)", "centre": "attractive", "energy_released_eV": {"HSE06": 1.46, "DD-r²SCAN": 1.7, "HISS": 1.65, "r²SCAN": 1.34}, "barrier_rests_on_an_extended_curve_in": "DD-r²SCAN and HISS", "barrier_on_the_curves_eV": {"HSE06": "not found, as the level stops moving", "r²SCAN": "not found, as the level stops moving"}, "Marcus's_barrier_eV": {"HSE06": 1.0, "DD-r²SCAN": 1.4, "HISS": 1.16, "r²SCAN": 0.89}, "emitted_light_eV": {"HSE06": 1.14, "DD-r²SCAN": 1.36, "HISS": 1.29, "r²SCAN": 1.04}, "its_width_at_0_K_eV": {"HSE06": 0.32, "DD-r²SCAN": 0.32, "HISS": 0.33, "r²SCAN": 0.32}, "absorbed_light_that_frees_the_carrier_eV": {"HSE06": 1.78, "DD-r²SCAN": 2.03, "HISS": 2.0, "r²SCAN": 1.64}, "doubts_on_the_cross_section": "An attractive centre often captures much faster through its hydrogen-like states.", "direct_multiphonon_cross_section_at_300_K_cm²": {"DD-r²SCAN": 1.2e-21, "HISS": 7.4e-21}, "its_range_among_the_hybrids_in_decades": 0.8, "in_HSE06": {"coupling_eV_per_u½Å": 0.036, "coupling_taken_at": "Ta_i(+1)", "Sommerfeld_factor_at_300_K": 19.0}}, "hole_capture": {"reaction": "Ta_i(+1) + h⁺ → Ta_i(+2)", "centre": "repulsive", "energy_released_eV": {"HSE06": 1.68, "DD-r²SCAN": 1.8, "HISS": 2.03, "r²SCAN": 1.26}, "barrier_rests_on_an_extended_curve_in": "HSE06, DD-r²SCAN, HISS and r²SCAN", "Marcus's_barrier_eV": {"HSE06": 1.42, "DD-r²SCAN": 1.61, "HISS": 1.96, "r²SCAN": 0.77}, "emitted_light_eV": {"HSE06": 1.36, "DD-r²SCAN": 1.47, "HISS": 1.68, "r²SCAN": 0.96}, "its_width_at_0_K_eV": {"HSE06": 0.32, "DD-r²SCAN": 0.32, "HISS": 0.33, "r²SCAN": 0.32}, "absorbed_light_that_frees_the_carrier_eV": {"HSE06": 2.01, "DD-r²SCAN": 2.14, "HISS": 2.39, "r²SCAN": 1.57}, "doubts_on_the_cross_section": "In HSE06 the capture releases over three times its relaxation energy, where one vibration gives far too little, and other routes usually take over.", "direct_multiphonon_cross_section_at_300_K_cm²": {"HSE06": "under 1e-24", "DD-r²SCAN": "under 1e-24", "HISS": "under 1e-24", "r²SCAN": 1.1e-22}, "in_HSE06": {"coupling_eV_per_u½Å": 0.016, "coupling_taken_at": "Ta_i(+2)", "Sommerfeld_factor_at_300_K": 0.0028}}, "agreement_between_methods": {"the_level_lies": {"in the gap's upper half": "HSE06, DD-r²SCAN and HISS", "in the gap's lower half": "r²SCAN"}, "the_lower_barrier_on_the_curves_is": {"the electron's": "DD-r²SCAN and HISS"}, "the_electron's_capture_is": {"inverted": "HSE06, DD-r²SCAN, HISS and r²SCAN"}, "the_hole's_capture_is": {"inverted": "HSE06, DD-r²SCAN, HISS and r²SCAN"}, "range_of_λ_among_the_hybrids_as_percent_of_its_mean": 10}, "atoms_in_HSE06": {"orbital_that_takes_the_carrier": "By Löwdin's projections at x = 0.5 and one k-point, which can make like atoms differ, it has 43% on Ta1 (mostly d), 8% on C1 (mostly p), 6% on C2 (mostly p) and 6% on C3 (mostly p), and 3% on the half of the atoms that is furthest from the defect.", "bonds_and_near_distances_that_change_most_Å_from_+2_to_+1": ["C1–Ta1 2.032 → 2.114", "Si3–Ta1 2.331 → 2.268", "Si2–Ta1 2.331 → 2.267", "C6–Ta1 2.511 → 2.455", "Si2–C5 1.972 → 2.011", "C4–Si3 1.971 → 2.009"], "columns": "atom | place at x = 0, in Å from the defect's middle | move to x = 1, in Å | moments at x = 0 and 1, in μB | Bader charges likewise", "nearest_atoms": ["Ta1 | 0.00 0.00 0.00 | -0.06 -0.03 -0.03 | 0.39 0.00 | 1.05 0.66", "C1 | 1.38 0.80 1.26 | 0.02 0.01 -0.01 | 0.07 0.00 | -2.47 -2.57", "C2 | -1.77 0.78 1.03 | -0.02 0.00 0.04 | 0.05 0.00 | -2.69 -2.71", "Si1 | 1.51 0.87 -1.44 | 0.01 0.01 0.08 | 0.00 0.00 | 2.48 2.46", "Si2 | -0.20 -2.08 -1.02 | 0.00 0.00 0.03 | 0.04 0.00 | 2.69 2.65", "Si3 | -1.91 0.86 -1.03 | 0.00 0.00 0.03 | 0.04 0.00 | 2.69 2.65", "C4 | -0.21 1.69 -1.61 | 0.03 0.02 0.00 | 0.02 0.00 | -2.74 -2.73", "Si4 | -0.19 1.79 1.75 | 0.02 -0.03 -0.04 | 0.04 0.00 | 2.80 2.80", "C6 | -1.72 -0.99 -1.54 | -0.01 -0.01 -0.01 | 0.01 0.00 | -2.75 -2.74"]}, "curves_in_HSE06": {"columns": "x | Q in u½Å | the cell's energy in eV above its own minimum, of Ta_i(+2) | of Ta_i(+1). Brackets mark a point that the curve leaves out, as one charge's electrons are changing their state there or before it, and a dash one that wasn't obtained.", "points": ["-4.55 | -5.85 | (4.164) | –", "-2.43 | -3.12 | (1.090) | –", "-1.60 | -2.05 | 0.602 | (1.457)", "-0.77 | -0.99 | 0.140 | 0.720", "0.00 | 0.00 | 0.000 | 0.235", "0.25 | 0.32 | 0.015 | 0.134", "0.50 | 0.64 | 0.059 | 0.060", "0.75 | 0.96 | 0.132 | 0.015", "1.00 | 1.29 | 0.235 | 0.000", "1.76 | 2.26 | 0.732 | 0.146", "2.53 | 3.26 | (1.472) | 0.612", "3.29 | 4.23 | – | 1.413", "4.07 | 5.23 | – | 2.612"]}, "host_crystal": {"primitive_cell_Å": ["3.0779 0.0000 0.0000", "-1.5390 2.6655 0.0000", "0.0000 0.0000 10.0772"], "supercell_matrix": [[0, 4, 0], [2, -1, -1], [-5, -2, 0]], "nearest_image_Å": 12.3, "means_over_directions_in_r²SCAN": {"optical_permittivity": 6.64, "static_permittivity": 10.0, "mean_longitudinal_optical_phonon_meV": 121}, "masses_of_one_band_and_valley_in_HSE06": {"electron": {"density_of_states": 0.35, "harmonic_mean": 0.34}, "hole": {"density_of_states": 1.6, "harmonic_mean": 0.68}}}, "notes_on_the_results": {"notes_with_values_in_HSE06_unless_they_name_another_method": ["In HSE06 and r²SCAN the level stops moving along the line before it reaches the conduction band. An excited state, which an extended curve may follow, or other motions could still take it there, so this doesn't show that electrons are captured slowly."]}, "run_times": ["HSE06 relaxation and search for lower electronic states in our DFT code, 3 runs (161 atoms): 24 to 27 s each on one H100.", "HSE06 in our DFT code: both charges' relaxations, the points of both curves, and the searches for lower electronic states (161 atoms): 222 s on one H100.", "HSE06 relaxation of the perfect supercell, and band edges in the primitive cell, in our DFT code (160 atoms): 12 s on one H200.", "HSE06 electron–phonon couplings with the band edges in our DFT code (161 atoms): 118 s on one H100.", "DD-r²SCAN in our DFT code: both charges' relaxations, the points of both curves, and the searches for lower electronic states (161 atoms): 251 s on one H100.", "DD-r²SCAN relaxation of the perfect supercell, and band edges in the primitive cell, in our DFT code (160 atoms): 15 s on one H100.", "HISS in our DFT code: both charges' relaxations, the points of both curves, and the searches for lower electronic states (161 atoms): 236 s on one H100.", "HISS relaxation of the perfect supercell, and band edges in the primitive cell, in our DFT code (160 atoms): 33 s on one H200.", "r²SCAN in our DFT code: both charges' relaxations, the points of both curves, and the searches for lower electronic states (161 atoms): 1,310 s on 32 vCPUs (AMD EPYC 9755).", "r²SCAN relaxation of the perfect supercell, and band edges in the primitive cell, in our DFT code (160 atoms): 17 s on 32 vCPUs (AMD EPYC)."]}